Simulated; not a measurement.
{"formula": "Li(H2Se)(SeH)", "space_group": "C2/m", "property": "relaxed structure and formation energy", "method": {"name": "r²SCAN+rVV10", "program": "dft", "known_error": "On molecular and organic crystals with hydrogen in our tests, none with a Hubbard U, it put 14 formation energies 0.1 eV per atom below their measured enthalpies, and made volumes 5% too small, on average. Its competing phases and elements may have used any of our builds. Put on one zero, their energies agreed within 0.13 meV per atom in nine of ten, but about one magnetic run in fifty ended in another state."}, "notes": ["A learned potential took the relaxation's first steps, and DFT finished it. No distortion of lower symmetry was looked for, except any that an order of spins or orbitals brings, so the crystal may be unstable against one.", "The hull is built from a list of measured and predicted phases of these elements, in the same method. Most of those were relaxed by a learned potential and then loosely by DFT, which in a few left the potential's cell as it was.", "The formation energy leaves out zero-point energy, which matters with so much hydrogen.", "A label such as H1 counts that element's sites, in the structure's order.", "The formation energy is relative to bcc Li, H₂ molecules and trigonal Se.", "Our list of phases has no other structure of this formula, so none was compared.", "The gap in r²SCAN+rVV10 is typically 20 to 30% too narrow, by our tests."], "structure": {"cell": {"a": 9.843, "b": 11.05, "c": 4.474, "beta": 109.57}, "sites": [["Li", "4g", 0, 0.1377, 0], ["H", "4i", 0.2627, 0, 0.8948], ["H", "8j", 0.1169, 0.3451, 0.6082], ["Se", "4h", 0, 0.2505, 0.5], ["Se", "4i", 0.2217, 0, 0.1816]], "relaxed_in": "r²SCAN+rVV10", "before_relaxation": {"source": "a calculated one, made by putting other elements into a structure from the Materials Project or the Crystallography Open Database and relaxing it with the learned potential PET-OMat", "space_group": "C2/m", "cell": {"a": 10.237, "b": 11.135, "c": 4.631, "beta": 112}, "sites": [["Li", "4g", 0, 0.1404, 0], ["H", "4i", 0.2497, 0, 0.9171], ["H", "8j", 0.1158, 0.3479, 0.6067], ["Se", "4h", 0, 0.2525, 0.5], ["Se", "4i", 0.2166, 0, 0.2028]]}}, "values": {"formation_energy_eV_per_atom": -0.331, "energy_above_hull_meV_per_atom": 39, "cohesive_energy_eV_per_atom": 2.67, "band_gap_eV": 3.59, "gap_is_direct": false, "least_direct_gap_eV": 3.67, "density_g_per_cm3": 2.43, "volume_Å3_per_atom": 19.11, "magnetic_order": "none", "dimensions_of_bonding": 1, "is_polar": false, "nearest_neighbours_Å": {"H–Se": 1.47, "Li–Se": 2.56}, "neighbours": {"Li": "4 Se at 2.56 Å [LiSe₄ tetrahedron, angles 105 to 122°]", "H1": "1 Se at 1.47 Å, facing 1 Se at 3.08 Å (Se–H···Se 158°)", "H2": "1 Se at 1.51 Å, facing 1 Se at 2.31 Å (Se–H···Se 172°)", "Se1": "2 H at 1.51 Å (92° apart) and 2 Li at 2.56 Å (Li–Se–Li 122°)", "Se2": "1 H at 1.47 Å and 2 Li at 2.56 Å (Li–Se–Li 73°)"}, "shortest_distances_of_other_pairs_Å": {"Li–Li": 3.04}, "lowest_mixture_of_other_formulas": [{"formula": "H2Se", "space_group": "Pbcm", "share_of_atoms": 0.5, "formation_energy_eV_per_atom": -0.012, "structure_is_by_analogy": true}, {"formula": "LiSeH", "space_group": "Pmc2_1", "share_of_atoms": 0.5, "formation_energy_eV_per_atom": -0.729, "structure_is_by_analogy": true}], "energy_above_that_mixture_meV_per_atom": 39}, "notes_on_the_results": {"notes": ["Through its 4 Se, Li shares an edge with 1 Li, and corners with 2 Li (Li–Se–Li 122°).", "The strongest bonds, judged by their lengths, form chains, and the shortest contact between those is H–Se at 2.31 Å. Between atoms other than H it is Se–Se at 3.81 Å.", "No moments survive from a start with parallel spins.", "The band gap is indirect, from the zone-boundary point k = (0.5, 0.5, 0) to Γ. The least direct gap lies at Γ. Here k is in the reciprocal axes of the conventional cell."]}, "run_times": {"relaxation_and_ground_state": ["The learned potential PET-MAD, first guess at the structure, which DFT may not use (12 atoms): 13 s on 4 vCPUs (AMD EPYC).", "r²SCAN+rVV10 single point (12 atoms, 45 k-points, spin-polarised): 12 s on 4 vCPUs (Intel Xeon).", "r²SCAN+rVV10 relaxation, 2 runs (12 atoms): 12 s (45 k-points, 12 steps) and 13 s (200 k-points, 2 steps) on 16 vCPUs.", "r²SCAN+rVV10 single point with band energies (12 atoms, 45 k-points, bands at 85 k-points): 11 s on 16 vCPUs (Intel Xeon).", "r²SCAN+rVV10 single point with band energies (12 atoms, 45 k-points, bands at 12 k-points): 9 s on 4 vCPUs (Intel Xeon).", "Together these used 12 vCPU-minutes."]}}